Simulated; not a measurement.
{"formula": "MgFe2PdO6", "space_group": "R3", "property": "electronic permittivity and Born charges", "method": {"name": "HSE06 perturbation theory, with the ions held, on the structure from r²SCAN+U (U = 2.5 eV on Fe), in its magnetic order", "program": "dft", "known_error": "In our tests of HSE06 on 15 magnetic insulators, beside four in which it gave no value or didn't finish, the electronic permittivity was typically 6% from the measured one, and no crystal's mean error was much over 10%, except in two compounds of Eu, whose values were 20 and 51% too high."}, "notes": ["The indices and the reflectance, at normal incidence, hold well below the gap and above the vibrations, and the polarisability is by Clausius and Mossotti's relation. A single permittivity is a mean over directions, and the single index and the reflectance follow from the mean electronic permittivity. The principal indices are listed lowest first, and the birefringence is their spread.", "Tensors have x along a and y in the plane of a and b, and a Born tensor is that of the atom at its site's listed position, with a row for each direction of the field. An element's sites are numbered in the structure's order.", "The structure's stability wasn't tested in HSE06.", "The remaining notes are on the crystal's structure and ground state.", "In our tests on oxides, the gap in r²SCAN with a U missed measured ones by 0.5 eV on average, and was about as often too wide as too narrow.", "r²SCAN+U can choose the wrong magnetic order, or give one to a crystal that really has none."], "structure": {"cell": {"a": 5.089, "c": 13.796}, "sites": [["Mg", "3a", 0, 0, 0], ["Fe", "3a", 0, 0, 0.2067], ["Fe", "3a", 0, 0, 0.493], ["Pd", "3a", 0, 0, 0.6968], ["O", "9b", 0.03, 0.3561, 0.7712], ["O", "9b", 0.0375, 0.6759, 0.2694]], "relaxed_in": "r²SCAN+U (U = 2.5 eV on Fe)", "starting_structure": "a calculated one, made by putting other elements into a structure from the Materials Project or the Crystallography Open Database and relaxing it with the learned potential PET-OMat"}, "values": {"electronic_permittivity": 6.73, "refractive_index": 2.59, "principal_refractive_indices": [2.572, 2.572, 2.635], "birefringence": 0.062, "reflectance_below_the_gap": 0.197, "electronic_polarisability_Å3_per_formula_unit": 16.2, "electronic_permittivity_tensor": [[6.62, 0, 0], [0, 6.62, 0], [0, 0, 6.94]], "born_charges_e": [{"site": "Mg", "mean": 2.15, "tensor": [[2.38, 0.14, 0], [-0.14, 2.38, 0], [0, 0, 1.68]]}, {"site": "Fe1", "mean": 4.59, "tensor": [[4.68, -1.23, 0], [1.23, 4.68, 0], [0, 0, 4.39]]}, {"site": "Fe2", "mean": 3.66, "tensor": [[3.55, 0.72, 0], [-0.72, 3.55, 0], [0, 0, 3.87]]}, {"site": "Pd", "mean": 3.33, "tensor": [[3.12, 0.35, 0], [-0.35, 3.12, 0], [0, 0, 3.74]]}, {"site": "O1", "mean": -2.32, "tensor": [[-2.41, 0.07, 0.49], [0.28, -2.32, -1.07], [0.75, -1.01, -2.25]]}, {"site": "O2", "mean": -2.25, "tensor": [[-2.84, 0.66, -0.84], [0.42, -1.59, 0.43], [-0.73, 0.66, -2.31]]}]}, "ground_state": {"method": "r²SCAN+U", "program": "dft", "energy_above_hull_meV_per_atom": 34, "magnetic_order": "antiferromagnetic"}, "run_times": {"this_property": ["HSE06 single point (20 atoms, 25 k-points, spin-polarised): 37 s on 16 vCPUs (Intel Xeon).", "HSE06 DFPT permittivity and Born charges with their ground state (20 atoms, 25 k-points, further k-points of its own for the field's response, spin-polarised): 2.5 min on 32 vCPUs (Intel Xeon).", "Together these used 88 vCPU-minutes."]}}